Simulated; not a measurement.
{"formula": "HoBi2O4Br", "space_group": "P4/mmm", "property": "Seebeck coefficient against doping and temperature", "of": {"carriers": "holes"}, "method": {"name": "Boltzmann equation at a constant relaxation time, on r²SCAN's bands with spin–orbit coupling", "program": "VASP 6.6.1 and BoltzTraP2 26.3.1", "known_error": "In our only tests with gaps over 1 eV in r²SCAN, on three oxides and TiCoSb, whose gaps reach 2.2 eV, it fell short of all 14 measured coefficients, typically by a third."}, "notes": ["The bands are VASP's, with its own PAW files, since our DFT code can't give spin–orbit coupling with the PAW files that we made to hold 4f in the core. So their gap without the coupling can differ from the ground state's.", "BoltzTraP2 interpolated the bands from 166 k-points that symmetry leaves distinct, and misses further points near the edges by about 1 meV.", "Each mass is that of one parabolic band with as many holes and the same conductivity or Seebeck coefficient.", "The values without an axis are for grains of all orientations side by side.", "While one sign of carrier conducts, the coefficient depends on how the relaxation time changes with energy, and not on its length. The second set of values has scattering in proportion to the density of states, which in doped crystals missed measurements by more, nearly always falling short, and sometimes had the wrong sign.", "Doping only moves the Fermi level in the static crystal's bands, which is crude at 10²¹ per cm³. Phonon drag and polarons are left out, and whether the crystal can be so doped or so heated isn't calculated.", "The remaining notes are on the crystal's structure and ground state.", "Ho is calculated as trivalent, with its 4f electrons held in the core, so their moment and levels are left out. Its PAW file is pslibrary's, regenerated with an added f projector that was set by agreement with VASP.", "The gap in r²SCAN is typically 20 to 30% too narrow, by our tests.", "With spin–orbit coupling a gap in r²SCAN is usually too narrow, so it needn't be nearer the real one than the gap without.", "The ground state's values with spin–orbit coupling are our DFT code's without it, plus the changes that VASP finds in r²SCAN, since our DFT code can't add it with our PAW files that hold 4f electrons in the core."], "caution": "Some of these results are doubtful; see the notes after them.", "values": {"net_doping_per_cm3": [1e+18, 1e+19, 1e+20, 1e+21], "seebeck_coefficient_microvolt_per_K": {"300 K": [578, 381, 195, 78], "600 K": [689, 491, 298, 134], "900 K": [748, 550, 354, 171]}, "seebeck_coefficient_with_scattering_by_density_of_states_microvolt_per_K": {"300 K": [516, 320, 138, 23], "600 K": [611, 413, 221, 70], "900 K": [674, 477, 282, 116]}, "seebeck_coefficient_by_axis_microvolt_per_K": {"a": {"300 K": [573, 376, 190, 76], "600 K": [685, 488, 295, 136], "900 K": [751, 553, 357, 178]}, "c": {"300 K": [586, 389, 203, 80], "600 K": [694, 496, 302, 132], "900 K": [744, 546, 349, 160]}}, "conductivity_over_relaxation_time_1e18_per_ohm_m_s": {"300 K": [0.028, 0.28, 2.8, 23], "600 K": [0.025, 0.25, 2.5, 22], "900 K": [0.022, 0.22, 2.2, 20]}, "conductivity_over_relaxation_time_by_axis_1e18_per_ohm_m_s": {"a": {"300 K": [0.026, 0.26, 2.5, 20], "600 K": [0.022, 0.22, 2.2, 19], "900 K": [0.02, 0.2, 1.9, 18]}, "c": {"300 K": [0.032, 0.32, 3.2, 30], "600 K": [0.03, 0.3, 3.0, 27], "900 K": [0.026, 0.26, 2.6, 24]}}, "undoped_seebeck_coefficient_microvolt_per_K": {"900 K": -534}, "undoped_seebeck_coefficient_with_scattering_by_density_of_states_microvolt_per_K": {"900 K": -910}, "undoped_seebeck_coefficient_by_axis_microvolt_per_K": {"a": {"900 K": -640}, "c": {"900 K": -181}}, "undoped_conductivity_over_relaxation_time_1e18_per_ohm_m_s": {"900 K": 0.00029}, "undoped_conductivity_over_relaxation_time_by_axis_1e18_per_ohm_m_s": {"a": {"900 K": 0.00034}, "c": {"900 K": 0.0002}}, "undoped_carriers_of_each_sign_per_cm3": {"900 K": 2700000000000000.0}, "fermi_level_below_the_valence_band_top_eV": {"300 K": [-0.11, -0.05, 0.02, 0.16], "600 K": [-0.28, -0.16, -0.03, 0.13], "900 K": [-0.48, -0.3, -0.12, 0.1]}, "conductivity_mass_in_electron_masses": {"300 K": [0.99, 1.0, 1.0, 1.2], "600 K": [1.1, 1.1, 1.1, 1.3], "900 K": [1.3, 1.3, 1.3, 1.4]}, "seebeck_mass_in_electron_masses": {"300 K": [1.9, 1.9, 2.0, 2.7], "600 K": [2.3, 2.3, 2.3, 2.6], "900 K": [2.4, 2.4, 2.4, 2.5]}, "highest_power_factor_over_relaxation_time_1e10_W_per_m_K2_s": {"300 K": 14, "600 K": 39, "900 K": 58}, "doping_at_that_power_factor_per_cm3": {"300 K": 1e+21, "600 K": 1e+21, "900 K": 1e+21}, "seebeck_coefficient_at_that_power_factor_microvolt_per_K": {"300 K": 78, "600 K": 134, "900 K": 171}, "with_a_coefficient_of_at_least_100_microvolt_per_K": {"highest_power_factor_over_relaxation_time_1e10_W_per_m_K2_s": {"300 K": 13}, "doping_at_that_power_factor_per_cm3": {"300 K": 5e+20}, "seebeck_coefficient_at_that_power_factor_microvolt_per_K": {"300 K": 101}}, "gap_of_these_bands_eV": 1.64}, "structure": {"cell": {"a": 3.867, "c": 9.248}, "sites": [["Ho", "1a", 0, 0, 0], ["Bi", "2h", 0.5, 0.5, 0.2671], ["O", "4i", 0, 0.5, 0.1473], ["Br", "1b", 0, 0, 0.5]], "relaxed_in": "r²SCAN", "starting_structure": "a measured one from the Crystallography Open Database"}, "ground_state": {"method": "r²SCAN", "program": "our DFT code", "energy_above_hull_meV_per_atom": 0, "magnetic_order_without_4f_moments": "none"}, "repeats": [{"of": "Boltzmann transport at a constant relaxation time", "report": ["It gave no result. No second program here can calculate this crystal's bands in r²SCAN with spin–orbit coupling."]}], "notes_on_the_results": {"notes": ["The bands have a gap of 1.64 eV, against a gap of 1.82 eV without spin–orbit coupling. The 4f electrons of Ho are held in the core. That leaves out their moments, which would scatter the carriers, and their levels, which may lie in the gap and trap them.", "Within 0.3 eV of their top, the valence bands have maxima at R (2 valleys). Valleys with a barrier of under 15 meV between them count as one.", "The undoped values hang on the gap, and the coefficient above all on the assumption that electrons and holes have the same relaxation time. At 900 K they hold only for a perfect crystal, since a real one's defects can outnumber so few carriers. At 900 K the coefficient can be tens of μV/K off, since the sums count no state over 18 kT from the Fermi level. At 300 and 600 K the gap is too wide for the sums to give them.", "The highest power factor is sought among the dopings of 10¹⁷ to 10²¹ per cm³ that give the coefficient the carriers' own sign, and leave the Fermi level within 0.5 eV of the gap. At 300, 600 and 900 K it is still rising at one of those limits. At 300 K its coefficient is under 100 μV/K in size, so the carriers' own conduction of heat would leave a poor thermoelectric.", "The remaining notes are on the crystal's structure and ground state.", "The ground state's band edges weren't searched for again with spin–orbit coupling, so its gap with that may be too wide."]}, "run_times": {"this_property": ["VASP, r²SCAN single point, 2 runs (8 atoms): 43 s (32 k-points, light settings) and 87 s (144 k-points) on 4 vCPUs (AMD EPYC).", "VASP, r²SCAN single point with band energies (8 atoms, 72 k-points, bands at 77 k-points): 3.8 min on 4 vCPUs (AMD EPYC).", "VASP, r²SCAN+SOC single point with band energies, 3 runs (8 atoms, 72 k-points): from 6.5 min (bands at 40 k-points) to 13 min (bands at 113 k-points) on 16 vCPUs (AMD EPYC), summing to 28 min.", "BoltzTraP2, band interpolation and Boltzmann transport (8 atoms, 7 bands, 166 irreducible k-points): 4 s on 4 vCPUs (AMD EPYC).", "BoltzTraP2, band interpolation and search for valleys (8 atoms, 7 bands, 166 irreducible k-points): 3 s on 4 vCPUs (AMD EPYC).", "Together these used 7.8 vCPU-hours."]}}